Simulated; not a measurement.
{"formula": "Sc8NiCu2", "space_group": "C2/m", "property": "orbital make-up of the electronic states", "method": {"name": "r²SCAN, with Löwdin's projections of the states", "program": "our DFT code", "known_error": "In our tests on 61 crystals, our DFT code and VASP agreed within 0.05 eV on a centre and 1 point on a share nine times in ten, but another choice of orbitals often changes a share by 10 to 60% of itself, and typically moves a centre by 0.1 eV, or by 0.3 for an early metal's d and 0.7 for a metal's p."}, "notes": ["Our DFT code projects the states on free atoms' orbitals, made orthogonal by Löwdin's method, and our own script averages over energy, so counts and shares are approximate.", "A shell's centre is the mean energy of the middle 80% of its filled states, over all its element's atoms, and its marks are the means around their 10% and 90% points. Its count includes its share of the bonds, so a formally empty shell has one too.", "Energies are from the Fermi level, and states are counted down to −12 eV, or −17 for Sc 3d. A shell may have gaps between its marks, so its centre is a mean and needn't be a level. Weight in a distant band can pull a mark far out, and the centre too.", "Densities of states are of both spins, and are converged to about 5%, except beside narrow peaks and in dips. Those at the Fermi level are averaged over about 0.1 eV, so beside a steep edge they take in its tail.", "The rest of the states lies in shells that aren't named, such as most elements' outer s, or in no orbital, as between the atoms. Most metals' empty p shells aren't projected on, so their neighbours' counts and shares take in part of that weight.", "The d shell of Sc is wide enough to take in part of the neighbours' states, so its weight in the filled states and at the Fermi level can be too high.", "The remaining notes are on the crystal's structure and ground state.", "r²SCAN can give a metal moments that are too large, or that the real one lacks, and can choose the wrong order."], "caution": "The crystal's structure or ground state is in some doubt; see the notes after the results.", "values": {"filled_shells": {"Sc 3d": {"electrons_per_atom": 1.9, "centre_eV": -1.29, "lower_mark_eV": -3.3, "upper_mark_eV": -0.3}, "Ni 3d": {"electrons_per_atom": 8.8, "centre_eV": -2.34, "lower_mark_eV": -2.9, "upper_mark_eV": -1.7}, "Cu 3d": {"electrons_per_atom": 9.6, "centre_eV": -3.49, "lower_mark_eV": -3.7, "upper_mark_eV": -3.3}}, "states_at_the_fermi_level_per_eV_per_atom": 0.57, "mean_states_per_eV_per_atom_in_ranges_from_the_fermi_level": {"−1.5 to 0 eV": 0.83, "−0.3 to 0 eV": 0.71, "0 to 0.3 eV": 0.64, "0 to 1.5 eV": 1.28}, "shares_at_the_fermi_level_percent": {"Sc 3d": 74, "Ni 3d": 6, "Cu 3d": 2, "the rest": 18}, "states_at_the_fermi_level_per_eV_per_atom_of_its_element": {"Sc 3d": 0.58, "Ni 3d": 0.35, "Cu 3d": 0.06}}, "structure": {"cell": {"a": 15.855, "b": 4.723, "c": 6.218, "beta": 108.36}, "sites": [["Sc", "4i", 0.0923, 0, 0.4451], ["Sc", "4i", 0.1669, 0, 0.9733], ["Sc", "4i", 0.3024, 0, 0.6875], ["Sc", "4i", 0.4696, 0, 0.2113], ["Ni", "2a", 0, 0, 0], ["Cu", "4i", 0.3175, 0, 0.2886]], "relaxed_in": "r²SCAN", "starting_structure": "a calculated one from the Alexandria database"}, "ground_state": {"method": "r²SCAN", "program": "our DFT code", "energy_above_hull_meV_per_atom": 19, "magnetic_order": "ferromagnetic", "kind_of_order_is_decided_in_this_method": false}, "notes_on_the_results": {"notes": ["Within 1.5 eV of the Fermi level the density of states, per eV and atom and averaged over about 0.1 eV, is highest (1.79) at +1.05 eV. Within 1.5 eV of the Fermi level it is lowest (0.44) at −1.45 eV.", "The remaining notes are on the crystal's structure and ground state.", "The magnetic order is undecided, since the lowest states are too close to rank with confidence."]}, "run_times": {"this_property": ["Our DFT code, r²SCAN single point with density of states (11 atoms, 384 k-points, 2,475-point k-mesh for the density of states, spin-polarised): 3.6 min on 16 vCPUs (AMD EPYC)."]}}